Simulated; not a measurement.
{"formula": "LaIr2Si", "space_group": "Cmcm", "property": "electric field gradients and quadrupole couplings", "method": {"name": "r²SCAN", "program": "dft", "known_error": "These runs use's own PAW data, which differ from the ground state's."}, "notes": ["The gradients are for atoms at rest. Vzz is the tensor's principal value of largest size. A coupling is the size of eQVzz/h, for the isotope's tabulated quadrupole moment Q (Stone, IAEA, INDC(NDS)-0833, 2021). A site's number counts its element's sites in the structure's order.", "Spin–orbit coupling is left out, which can move the gradients at and beside Ir. In our tests it moved some heavy elements' by next to nothing, and Bi's in Bi₂Se₃ by over half."], "caution": "Some of these results are doubtful; see the notes after them.", "structure": {"cell": {"a": 4.16, "b": 17.747, "c": 4.115}, "sites": [["La", "4c", 0, 0.0991, 0.25], ["Ir", "4c", 0, 0.4553, 0.25], ["Ir", "4c", 0, 0.7508, 0.25], ["Si", "4c", 0, 0.3207, 0.25]], "relaxed_in": "r²SCAN", "starting_structure": "a calculated one from the Open Quantum Materials Database"}, "values": {"sites": {"La": {"Vzz_1e21_V_per_m2": -5.15, "asymmetry": 0.12, "isotope": "139La", "quadrupole_coupling_size_MHz": 25.7, "highest_NQR_line_MHz": 5.49}, "Ir1": {"Vzz_1e21_V_per_m2": 25.0, "asymmetry": 1.0, "isotope": "191Ir", "quadrupole_coupling_size_MHz": 494, "highest_NQR_line_MHz": 285}, "Ir2": {"Vzz_1e21_V_per_m2": 12.2, "asymmetry": 0.1, "Vzz_axis": "along b", "isotope": "191Ir", "quadrupole_coupling_size_MHz": 241, "highest_NQR_line_MHz": 121}, "Si": {"Vzz_1e21_V_per_m2": -2.14, "asymmetry": 0.17}}}, "ground_state": {"method": "r²SCAN", "program": "dft", "energy_above_hull_meV_per_atom": 0, "magnetic_order": "none"}, "notes_on_the_results": {"notes": ["By Löwdin's projections in the DFT code, Ir1's d orbitals hold 8.11 electrons, and dxy + dx²−y² − (dxz + dyz)/2 − dz² is −0.23, with z along the axis of Vzz; Ir2's d orbitals hold 8.09 electrons, and dxy + dx²−y² − (dxz + dyz)/2 − dz² is −0.20, with z along the axis of Vzz. These counts move charge from anions to cations, so they compare only between sites with like neighbours, and to about 0.03 electron. A positive imbalance makes Vzz more positive, but uneven p orbitals, which aren't counted, often outweigh it.", "The gradient at Ir1 and Ir2 is less sure than the known error says.", "At La and Si, a coarser mesh of k-points may change the gradient by up to a quarter, or by 0.04 × 10²¹ V/m² where it is small.", "Where the asymmetry is near 1, Vzz's sign and axis say little."]}, "run_times": {"this_property": ["r²SCAN single point with electric field gradients (8 atoms, 2,720 k-points): 3.7 min on 4 vCPUs (Intel Xeon).", "r²SCAN single point with electric field gradients on a coarser k-mesh as a check (8 atoms, 1,200 k-points): 44 s on 4 vCPUs (Intel Xeon).", "r²SCAN single point (8 atoms, 576 k-points): 32 s on 4 vCPUs (AMD EPYC).", "Together these used 20 vCPU-minutes."]}}